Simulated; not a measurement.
{"formula": "Cs4H2IBr", "space_group": "P2/m", "property": "spin–orbit splittings at the band edges", "method": {"name": "r²SCAN with spin–orbit coupling", "program": "dft", "known_error": "In our tests on 11 semiconductors with no atom heavier than tellurium, r²SCAN's split-off energies were typically 5% under the measured ones (in Carrier and Wei, arXiv:cond-mat/0403409), while its gaps are usually too narrow, and its spin splittings have had only one test against measurement (Sakano et al., arXiv:1205.3005)."}, "notes": ["The bands, and so the gap, were made self-consistent with spin–orbit coupling, with no atom moved.", "The crystal has an inversion, which with time reversal keeps every level twofold, so no band's spins are split.", "Coordinates of k are in the reciprocal axes of the conventional cell.", "The remaining notes are on the crystal's structure and ground state.", "The gap in r²SCAN+rVV10 is typically 20 to 30% too narrow, by our tests."], "values": {"r²SCAN_gap_without_the_coupling_eV": 3.34, "r²SCAN_gap_with_the_coupling_eV": 3.33, "valence_top_at": "zone-boundary point k = (0.5, 0.5, 0)", "conduction_bottom_at": "zone-boundary point k = (0, 0, 0.5)", "valence_spin_splitting_meV": 0, "valence_spin_splitting_coefficient_α_eV_Å": 0, "conduction_spin_splitting_meV": 0, "conduction_spin_splitting_coefficient_α_eV_Å": 0}, "structure": {"cell": {"a": 8.401, "b": 4.847, "c": 8.527, "beta": 109.17}, "sites": [["Cs", "2m", 0.2761, 0, 0.7978], ["Cs", "2n", 0.2469, 0.5, 0.2102], ["H", "1a", 0, 0, 0], ["H", "1e", 0.5, 0.5, 0], ["I", "1f", 0, 0.5, 0.5], ["Br", "1g", 0.5, 0, 0.5]], "relaxed_in": "r²SCAN+rVV10", "starting_structure": "a calculated one from the Alexandria database"}, "ground_state": {"method": "r²SCAN+rVV10", "program": "dft", "energy_above_hull_meV_per_atom": 53, "magnetic_order": "none"}, "notes_on_the_results": {"notes": ["Without the coupling, neither edge is a threefold level that lies clear of the other bands, so no split-off energy is given."]}, "run_times": {"this_property": ["r²SCAN single point, 2 runs (8 atoms): 8 s (32 k-points) and 20 s (120 k-points) on 4 vCPUs (Intel Xeon).", "r²SCAN single point with band energies, 3 runs (8 atoms, 32 k-points): from 13 s (bands at 31 k-points) to 26 s (bands at 70 k-points) on 4 vCPUs (Intel Xeon), summing to 56 s.", "r²SCAN+SOC single point with band energies (8 atoms, 32 k-points, with a search for the band edges over many further k-points): 16 s on 16 vCPUs (Intel Xeon).", "Together these used 9.9 vCPU-minutes."]}}